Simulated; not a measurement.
{"material": "amorphous Ba₂La₂O₅ on GaN", "family": "amorphous insulators on GaN and silicon carbide", "design": {"channel": "GaN", "host": "Ba", "guest": "La", "share": 0.5, "nitrogen": 0}, "what": "band alignment of amorphous Ba₂La₂O₅ on GaN(0001)", "method": "The line-up is the mean of 10 stacks in r²SCAN, and the insulator's edges are the median of 6 vibrating cells in dielectric-dependent PBE0. All were quenched with the learned potential PET-MAD. The channel's edges are HSE06's, with spin–orbit coupling. The code is our DFT code, but for the channel's lattice and spin–orbit shift and the permittivity, which are VASP's. The interfaces are abrupt, with no interlayer. A stack has a gap if r²SCAN gives it over 0.3 eV at its one k-point. The others are averaged in, and the barriers are unsound if they are the majority. The optical permittivity is from r²SCAN in VASP.", "check_against_measurements": {"summary": "Barriers for holes were compared with 18 photoemission values from three groups, mostly of simple oxides on GaN. A change of insulator within one group's values was 0.63 eV off, against 1.03 eV for predicting no change, but among the metal oxides alone it was hardly better than predicting no change. Barriers for electrons failed the same check (1.6 eV off, no better than no change), and oxynitrides, the interface's own dipole and the other properties are unchecked.", "properties": {"barrier for holes": {"bar": "missed, with an error in a change of 0.63 eV, where 0.5 was allowed and predicting no change gives 1.03", "least_change_taken_as_resolved": "0.65 eV"}}, "failed": {"barrier for electrons": "an error in a change of 1.63 eV, against a bar of 0.50 and 1.60 for predicting no change"}}, "known_limit": "Against 12 measured cases on GaN and SiC, ten of this method's conduction edges were within about 0.8 eV, as often high as low. MgO's was about 3 eV too low, and that of an oxide of Al and Ti 1.5 eV too high. So a change in the barrier for electrons between insulators was no better than predicting none.", "caveats": ["By our own rule, a cell is partly crystallised if its cations' strongest Bragg peak is over half a perfect crystal's. Glassy ones have 0.15 to 0.4 of it, and some lie between.", "The hybrid's gaps of these glasses can miss those of real films by about 2 eV either way. Silica's is 9.9 eV against a measured 8.9 (Afanas'ev and Stesmans, 2000), and MgO's barriers on GaN are 2.3 eV for holes and 0.1 for electrons, against a measured 1.2 and 2.8 (Supardan and colleagues, 2019)."], "against_photoemission": "This very pair wasn't compared. In the check's La₂O₃ on GaN, the barrier for holes is 0.97 eV below one group's measured value. This design may miss by another amount.", "percent_of_stacks_with_a_gap": 100.0, "channel_gap_ev": 3.154, "values": {"electron_barrier_ev": 1.217, "hole_barrier_ev": -0.126, "insulator_gap_ev": 4.245, "density_g_cm3": 5.266, "optical_permittivity": 3.671}, "standard_errors_of_sampling": {"electron_barrier_ev": 0.136, "hole_barrier_ev": 0.102, "insulator_gap_ev": 0.095, "density_g_cm3": 0.056, "optical_permittivity": 0.045}, "partly_crystallised_but_counted_with_the_rest": {"stacks": "0 of 10", "cells_of_the_glass": "0 of 6"}, "definitions": "The barrier for holes is the channel's valence edge less the insulator's, and that for electrons is the insulator's conduction edge less the channel's. By our own rule, the glass's valence edge passes over one filled level for every 20 anions, which in oxides usually puts it 0.2 to 0.7 eV under the highest, and with nitrogen can put it further. Its conduction edge passes over up to as many empty levels that are spread over fewer than ten atoms.", "run_times": ["r²SCAN and HSE06 on the channel's crystal in our DFT code (4 atoms): 11 s on 16 vCPUs (Intel Xeon).", "melt, quench and vibrations of the glass with PET-MAD, 6 runs (90 atoms): 2,168 to 2,321 s each on 4 vCPUs (AMD EPYC).", "r²SCAN relaxation of the glass in our DFT code, 6 runs (90 atoms): 273 to 904 s each on 16 vCPUs (AMD EPYC, Intel Xeon).", "levels of the glass in our DFT code, once with HSE06 and twice with dielectric-dependent PBE0, 6 runs (90 atoms): 292 to 607 s each on 16 vCPUs (AMD EPYC, Intel Xeon).", "melt and quench of the insulator on the channel with PET-MAD, 10 runs (267 atoms): 807 to 1,455 s each on 16 vCPUs (AMD EPYC).", "r²SCAN relaxation of the stack in our DFT code, 10 runs (357 atoms): 957 to 1,558 s each on 16 vCPUs (Intel Xeon)."]}